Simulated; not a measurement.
{"formula": "Sr3CaY3Se8", "space_group": "R-3m", "property": "electric field gradients and quadrupole couplings", "method": {"name": "r²SCAN+rVV10", "program": "dft", "known_error": "In our tests on 74 crystals, 83 quadrupole couplings of various elements lay typically 10% from the measured ones, and within 25% four times in five, though small ones can be far off."}, "notes": ["The gradients are for atoms at rest. Vzz is the tensor's principal value of largest size. A coupling is the size of eQVzz/h, for the isotope's tabulated quadrupole moment Q (Stone, IAEA, INDC(NDS)-0833, 2021). A site's number counts its element's sites in the structure's order."], "caution": "Some of these results are doubtful; see the notes after them.", "values": {"sites": {"Sr": {"Vzz_1e21_V_per_m2": 1.91, "asymmetry": 0.69, "isotope": "87Sr", "quadrupole_coupling_size_MHz": 14.1, "highest_NQR_line_MHz": 2.25}, "Ca": {"Vzz_1e21_V_per_m2": 0.31, "asymmetry": 0.0, "Vzz_axis": "along c", "isotope": "43Ca", "quadrupole_coupling_size_MHz": 0.307, "highest_NQR_line_MHz": 0.066}, "Y": {"Vzz_1e21_V_per_m2": 2.91, "asymmetry": 0.05}, "Se1": {"Vzz_1e21_V_per_m2": 0.23, "asymmetry": 0.0}, "Se2": {"Vzz_1e21_V_per_m2": -5.6, "asymmetry": 0.04}}}, "structure": {"cell": {"a": 8.318, "c": 21.102}, "sites": [["Sr", "9d", 0.5, 0, 0.5], ["Ca", "3a", 0, 0, 0], ["Y", "9e", 0.5, 0, 0], ["Se", "6c", 0, 0, 0.2564], ["Se", "18h", 0.1629, 0.8371, 0.5899]], "relaxed_in": "r²SCAN+rVV10", "starting_structure": "a calculated one from the Alexandria database"}, "ground_state": {"method": "r²SCAN+rVV10", "program": "dft", "energy_above_hull_meV_per_atom": 46, "magnetic_order": "none"}, "notes_on_the_results": {"notes": ["At Sr, Y, Se1 and Se2, a coarser mesh of k-points may change the gradient by up to a quarter, or by 0.04 × 10²¹ V/m² where it is small.", "The remaining notes are on the crystal's structure and ground state.", "The ground state's Fermi level lies about 0.6 eV above a gap of about 1.6 eV, with 1 electron between them for every 15 atoms."]}, "run_times": {"this_property": ["r²SCAN+rVV10 single point with electric field gradients, 2 runs (15 atoms): 8 s (6×6×6 k-mesh) and 40 s (448 k-points) on 16 vCPUs."]}}